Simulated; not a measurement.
{"formula": "LiAlO2", "space_group": "P4_12_12", "property": "the elastic constants, and the bulk, shear and Young's moduli, in a hybrid", "method": {"name": "small strains in a hybrid, starting from the crystal as relaxed in r²SCAN0", "program": "dft", "run_in": "r²SCAN0", "as_run": ["The DFT code strained the relaxed crystal in r²SCAN0. Its stresses are corrected for a coarse k-mesh by runs of r²SCAN."], "in_general": "The crystal is strained slightly along each independent direction, in the hybrid that relaxed it and its own magnetic order. Each cell's atoms are relaxed on a coarse k-mesh, and r²SCAN's change of stress on a fine one corrects for that, except in a magnetic or correlated insulator, or where a strain nearly closes r²SCAN's gap. The moduli are Hill's means at 0 K. The DFT code relaxes the crystal and each strained cell's atoms, and gives the stresses. Our own scripts combine them and fit the constants."}, "notes": ["The DFT code strained the relaxed crystal in r²SCAN0. Its stresses are corrected for a coarse k-mesh by runs of r²SCAN."], "values": {"bulk_modulus_in_GPa": 106, "shear_modulus_in_GPa": 57, "Young's_modulus_in_GPa": 145}, "structure": {"cell": {"a": 5.131, "c": 6.204}, "sites": [["Li", "4a", 0.1863, 0.1863, 0], ["Al", "4a", 0.8248, 0.8248, 0], ["O", "8b", 0.1646, 0.792, 0.9785]], "relaxed_in": "r²SCAN0", "starting_structure": "a measured one from the Crystallography Open Database"}, "notes_on_the_results": {"notes": ["Elastic constants in GPa (atoms relaxed under strains of about 1%, x along a and y in the plane of a and b): C₁₁ = 153, C₁₂ = 78.4, C₁₃ = 75.8, C₃₃ = 191, C₄₄ = 68.0, C₆₆ = 70.4.", "A polycrystal, by Hill's mean: bulk modulus 106 GPa, shear modulus 57.2 GPa, Young's modulus 145 GPa, Poisson's ratio 0.27.", "Held at the hybrid's lattice and not its own, and with its atoms relaxed, r²SCAN gives a bulk modulus of 108 GPa and a shear modulus of 53.6 GPa."]}, "run_times": {"this_calculation": ["r²SCAN relaxation in a fixed cell for the elastic constants (16 atoms, 108 k-points, 5 steps): 21 s on 4 vCPUs (AMD EPYC).", "r²SCAN relaxation in a fixed cell for the elastic constants, 4 runs (16 atoms, 108 k-points): from 10 s to 32 s (both of those: 5 steps) on 16 vCPUs, summing to 83 s.", "r²SCAN0 relaxation in a fixed cell for the elastic constants, 4 runs (16 atoms, 3×3×3 k-mesh): from 14 s (3 steps) to 34 s (4 steps) on 16 vCPUs, summing to 90 s.", "r²SCAN single point for the elastic constants, 8 runs (16 atoms): from 5 s (3×3×3 k-mesh) to 19 s (108 k-points) on 4 vCPUs, summing to 79 s.", "Together these used 53 vCPU-minutes."]}}